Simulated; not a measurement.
{"formula": "Ba2ScInSe5", "space_group": "Cmc2_1", "property": "orbital make-up of the electronic states", "method": {"name": "r²SCAN+rVV10, with Löwdin's projections of the states", "program": "our DFT code", "known_error": "In our tests on 61 crystals, our DFT code and VASP agreed within 0.05 eV on a centre and 1 point on a share nine times in ten, but another choice of orbitals often changes a share by 10 to 60% of itself, and typically moves a centre by 0.1 eV, or by 0.3 for an early metal's d and 0.7 for a metal's p."}, "notes": ["Our DFT code projects the states on free atoms' orbitals, made orthogonal by Löwdin's method, and our own script averages over energy, so counts and shares are approximate.", "A shell's centre is the mean energy of the middle 80% of its filled states, over all its element's atoms, and its marks are the means around their 10% and 90% points. Its count includes its share of the bonds, so a formally empty shell has one too.", "Energies are from the valence-band top, and states are counted down to −17 eV. A shell may have gaps between its marks, so its centre is a mean and needn't be a level. Weight in a distant band can pull a mark far out, and the centre too.", "The shares of the highest filled and the lowest empty state are means over any states that are degenerate with them. Those within 0.3 eV can differ, since a flatter band nearby can outweigh that state.", "The rest of the states lies in shells that aren't named, such as most elements' outer s, or in no orbital, as between the atoms. Most metals' empty p shells aren't projected on, so their neighbours' counts and shares take in part of that weight.", "The empty d shell of Ba is projected on for the shares, and not for the counts.", "The d shells of Ba and Sc are wide enough to take in part of the neighbours' states, so their weight in the filled states can be too high.", "These states are calculated without spin–orbit coupling, which would split Ba 5p, In 5p and Se 4p.", "The remaining notes are on the crystal's structure and ground state.", "The gap in r²SCAN+rVV10 is typically 20 to 30% too narrow, by our tests."], "values": {"filled_shells": {"Ba 5p": {"electrons_per_atom": 6.0, "centre_eV": -12.22, "lower_mark_eV": -12.9, "upper_mark_eV": -11.1}, "Sc 3d": {"electrons_per_atom": 1.6, "centre_eV": null, "lower_mark_eV": null, "upper_mark_eV": -0.9}, "In 5s": {"electrons_per_atom": 1.0, "centre_eV": -6.04, "lower_mark_eV": -12.6, "upper_mark_eV": -3.8}, "In 5p": {"electrons_per_atom": 1.7, "centre_eV": null, "lower_mark_eV": null, "upper_mark_eV": -1.6}, "Se 4p": {"electrons_per_atom": 5.0, "centre_eV": -1.71, "lower_mark_eV": -3.6, "upper_mark_eV": -0.5}}, "shares_within_0.3_eV_of_the_valence_band_top_percent": {"Se 4p": 90, "Ba 5d": 4, "Sc 3d": 2, "In 5p": 1, "the rest": 3}, "shares_within_0.3_eV_of_the_conduction_band_bottom_percent": {"Sc 3d": 44, "Ba 5d": 20, "In 5s": 12, "Se 4p": 12, "In 5p": 2, "the rest": 10}, "shares_of_the_highest_filled_state_percent": {"Se 4p": 94, "Sc 3d": 2, "Ba 5d": 1, "In 5p": 1, "the rest": 2}, "shares_of_the_lowest_empty_state_percent": {"In 5s": 38, "Se 4p": 24, "Ba 5d": 9, "In 5p": 7, "Sc 3d": 3, "the rest": 20}}, "structure": {"cell": {"a": 4.192, "b": 18.625, "c": 13.234}, "sites": [["Ba", "4a", 0, 0.1187, 0], ["Ba", "4a", 0, 0.1349, 0.3726], ["Sc", "4a", 0, 0.2126, 0.665], ["In", "4a", 0, 0.4458, 0.2442], ["Se", "4a", 0, 0.0541, 0.629], ["Se", "4a", 0, 0.2908, 0.0343], ["Se", "4a", 0, 0.3096, 0.3084], ["Se", "4a", 0, 0.3511, 0.683], ["Se", "4a", 0, 0.4952, 0.9155]], "relaxed_in": "r²SCAN+rVV10", "starting_structure": "a calculated one from the Alexandria database"}, "ground_state": {"method": "r²SCAN+rVV10", "program": "our DFT code", "energy_above_hull_meV_per_atom": 2, "magnetic_order": "none"}, "notes_on_the_results": {"notes": ["Part of Sc 3d lies far down, among the s bands, which pull its lower mark down to −7.5 eV, and can pull its centre too, which comes out at −1.88 eV, so neither is given as a value.", "Part of In 5p lies far down, among the s bands, which pull its lower mark down to −12.7 eV, and can pull its centre too, which comes out at −5.33 eV, so neither is given as a value.", "The highest energy at which Ba 5p holds most of the states is −11.96 eV, with no empty range between that and the next filled states."]}, "run_times": {"this_property": ["Our DFT code, r²SCAN+rVV10 single point with density of states, 2 runs (18 atoms, 108 k-points, 980-point k-mesh for the density of states): 3.5 to 5.3 min each on 16 vCPUs (AMD EPYC).", "Of these, the runs added for the analysis of the shells (methods run: r²SCAN+rVV10) used 56 vCPU-minutes.", "Of these, the runs added for the analysis of the band edges (methods run: r²SCAN+rVV10) used 85 vCPU-minutes.", "A calculation may also rest on runs that weren't added for it."]}}